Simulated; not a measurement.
{"formula": "Tl2HgNpI6", "space_group": "R3", "property": "Bader charges", "method": {"name": "r²SCAN+U (U = 1 eV on Np), with Bader's analysis of the density", "program": "our DFT code", "known_error": "In our tests on over 100 crystals, our DFT code's and VASP's mean charges of an element differed by 0.01 e in the median, and by about 0.3 e at most, in perchlorates, where our DFT code's match a calculation with all the electrons."}, "notes": ["A Bader charge is not an oxidation state: in a salt it's usually smaller, and in an alloy it also counts how the atoms share the space.", "Our own script averages the atoms' charges, and gives any maximum of the density on a bond between two like atoms of a non-metal or metalloid to those atoms.", "The values leave out spin–orbit coupling.", "The remaining notes are on the crystal's structure and ground state.", "The ground state's moments on neptunium are the spins alone, without the orbital moments that spin–orbit coupling brings. The real moments on neptunium, and their order, may be quite different, or they may vanish.", "r²SCAN+U can choose the wrong magnetic order, or give one to a crystal that really has none."], "caution": "The crystal's structure or ground state is in some doubt; see the notes after the results.", "values": {"mean_charges_e": {"Tl": 0.64, "Hg": 0.0, "Np": 1.94, "I": -0.54}, "mean_basin_volumes_Å3": {"Tl": 34.6, "Hg": 47.3, "Np": 21.4, "I": 53.0}}, "structure": {"cell": {"a": 8.464, "c": 24.217}, "sites": [["Tl", "3a", 0, 0, 0], ["Tl", "3a", 0, 0, 0.4749], ["Hg", "3a", 0, 0, 0.1499], ["Np", "3a", 0, 0, 0.6517], ["I", "9b", 0.0361, 0.7302, 0.5787], ["I", "9b", 0.0608, 0.3612, 0.3896]], "relaxed_in": "r²SCAN+U (U = 1 eV on Np)", "starting_structure": "a calculated one from the Alexandria database"}, "ground_state": {"method": "r²SCAN+U", "program": "our DFT code", "energy_above_hull_meV_per_atom": 115, "magnetic_order": "ferromagnetic", "kind_of_order_is_decided_in_this_method": false}, "notes_on_the_results": {"notes": ["The basins leave out 9% of the cell, where the density is under 0.001 electrons per bohr³.", "The remaining notes are on the crystal's structure and ground state.", "The crystal's relaxation moved far from the starting structure.", "The magnetic order is undecided, since the lowest states are too close to rank with confidence. The spins lie 8.5 Å or more apart and hardly couple, so they would be paramagnetic at all but the lowest temperatures."]}, "run_times": {"this_property": ["Our DFT code, r²SCAN+U single point with Bader charges (10 atoms, 128 k-points, spin-polarised): 83 s on 16 vCPUs (Intel Xeon)."]}}